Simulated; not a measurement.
{"formula": "SrSc2F8", "space_group": "C2/m", "property": "point defect", "of": {"defect": "interstitial Sr"}, "method": {"name": "r²SCAN supercell at one k-point, searched from several starting structures in PBEsol, corrected for its size, and set against HSE06's band edges", "program": "VASP 6.6.1, with our DFT code for the band edges and the permittivity, and pydefect 0.10.1 for the correction"}, "notes": ["Charges from +2 to 0 were calculated, in a supercell of 66 atoms whose images lie 9.5 Å apart. There, at one mean-value k-point, away from Γ, VASP relaxed eight defect structures with PBEsol, and then, with r²SCAN, the best at each charge that the defect held. A relaxation stops, often at its first step in the second functional, once it is predicted to gain under 4 meV more in the first or 8 meV in the second, and that gain is counted. One that runs out of steps may have up to 50 meV left. The size correction (after Kumagai and Oba) uses a static permittivity of 10.9 to 13.7 by axis.", "Only its likeliest places were calculated, so a lower one may have been missed. Only the nearest neighbours are listed, so longer bonds may be left out. HSE06 often makes so wide a gap too narrow, by a few tenths of an eV or, in the widest, by over 2 eV, so levels may lie further from one edge or both than is given, and one just inside the true gap may be missed. The edges' error also passes into the formation energies of charged states, and of those with a shallow or localised carrier.", "The remaining notes are on the crystal's structure and ground state.", "The gap of a halide in r²SCAN is typically 25 to 35% too narrow, by our tests."], "caution": "Some of these results are doubtful; see the notes after them.", "values": {"host_band_gap_eV": 8.1, "stable_charges": [2, 1, 0], "further_charges_may_be_stable": true, "transition_levels": [{"charges": "+2/+1", "above_valence_band_eV": 6.96, "below_conduction_band_eV": 1.14}, {"charges": "+1/0", "above_valence_band_eV": null, "below_conduction_band_eV": null}], "formation_energy_with_fermi_level_at_valence_band_top_eV": {"+2": -7.92, "+1": -0.95, "0": null}, "formation_energy_with_fermi_level_in_mid_gap_eV": 0.18, "growth_for_these_energies": {"favours_the_defect": "most", "chemical_potentials_from_elements_at_0_K_eV": {"Sr": -1.51}, "in_equilibrium_with": ["the phases into which the crystal would decompose, in its place", "elemental Sc", "solid ScF₃ from the Materials Project", "solid Sr₂ScF₇ from the Materials Project"]}, "opposite_growth": {"chemical_potentials_from_elements_at_0_K_eV": {"Sr": -10.68}, "in_equilibrium_with": ["the phases into which the crystal would decompose, in its place", "F₂ gas at 1000 K and 1 bar", "solid ScF₃ from the Materials Project", "solid Sr₂ScF₇ from the Materials Project"], "adds_to_formation_energy_eV": 9.17}, "unpaired_electrons": {"+2": 0, "+1": 1}, "capture_of_a_carrier": {"charge_before": 1, "captures": "hole", "zero_phonon_line_eV": 6.97, "relaxation_energy_eV": 1.27, "mean_phonon_energy_meV": null, "huang_rhys_factor": null, "classical_barrier_to_nonradiative_capture_eV": null, "emission_peak_if_radiative_eV": 5.7, "emission_width_at_300_K_eV": 0.67}}, "structure": {"cell": {"a": 6.547, "b": 9.784, "c": 4.026, "beta": 100.07}, "sites": [["Sr", "2a", 0, 0, 0], ["Sc", "4h", 0, 0.3237, 0.5], ["F", "4g", 0, 0.2593, 0], ["F", "4i", 0.3928, 0, 0.2216], ["F", "8j", 0.1894, 0.1388, 0.5674]], "relaxed_in": "r²SCAN", "starting_structure": "a calculated one from the Alexandria database"}, "ground_state": {"method": "r²SCAN", "program": "our DFT code", "energy_above_hull_meV_per_atom": 13, "magnetic_order": "none"}, "notes_on_the_results": {"notes": ["Aligned by the mean electrostatic potential, HSE06's valence-band top lies 1.06 eV below r²SCAN's, and its conduction-band bottom 0.77 eV above r²SCAN's, whose gap is 6.28 eV with the supercell's settings. Unless it is said below, a deep level stays put while those edges move, so its depth changes by that edge's shift.", "The level (+1/0) isn't given: a further electron may well be held like the one before it, but this method can't show how deeply. It isn't known whether the defect can turn negative.", "At a charge of +2, it has 8 F at 2.19 to 2.66 Å, and one Sr atom has moved 1.4 Å away from it. At a charge of +1, with one unpaired electron and 58% of the atoms' spin on one Sc, it has 7 F at 2.22 to 2.61 Å, and one Sc atom has moved 1.3 Å away from it.", "These energies put the crystal 13 meV per atom above its competing phases of other formulas, which is within the functional's error, so it is taken as level with them, which narrows the chemical potentials' range or fixes them. From its element at 0 K, whatever else that would form, it costs 1.51 eV less.", "At a charge of +1 the defect can capture a hole from the valence-band top, which frees 6.97 eV. The atoms then rearrange, by 38.6 amu^½ Å in mass-weighted distance, and give 1.27 eV to phonons, so the emission peaks at 5.70 eV. Of that relaxation, 0.67 eV is the correction for the cell's size, mostly for the ions' polarisation beyond it. The motion and its forces are only those within the cell. An atom moves by 1.5 Å or more, so that distance is too long if a like site lies nearer. By the forces that set off that motion, the phonons' mean energy is 44 meV, and so the Huang–Rhys factor is 29. That makes the band 0.56 eV wide at half its height in the cold, and 0.67 eV at 300 K. The two states' parabolas cross 6.4 eV up, which is the classical barrier to capture without light. Any error in HSE06's gap passes into these energies. One pair of parabolas doesn't describe so long a move, so the phonons' energy, the Huang–Rhys factor and the barrier can't be trusted. The hole is taken from its band's edge, though by this method it first traps itself in this crystal, by 1.87 eV, which would lower the zero-phonon line by as much. In our tests in GaN, this method's emission peaks were 0.15 to 0.9 eV too low.", "These further numbers aren't settled. By r²SCAN's own states, at +2, +1 and 0, (+1/0) lies 1.09 eV inside the conduction band. A carrier in a wide orbital is counted from its band edge there, and moves with it from r²SCAN to HSE06. The energy of so spread an electron depends on the cell. At its one k-point, the perfect crystal's lowest empty level lies 0.12 eV above the conduction-band bottom.", "These numbers aren't settled, and are only for information. With the Fermi level at the valence-band top, the formation energy came out at 6.96 eV or less at a charge of 0. A bound isn't a run's energy, but that of the next charge with a weakly bound carrier added.", "F₂ is taken as no richer than at 1000 K and 1 bar, and all else is at 0 K. With the Fermi level less than 3.96 eV above the valence-band top its energy is below zero, so it would form until it had pushed the Fermi level back."], "on_the_method": {"known_error": "This sort of defect wasn't checked systematically, but donors' levels deeper than 0.1 eV were 0.4 eV from measured ones on average, and anion vacancies' 0.6 eV; formation energies were 0.5 eV off for Schottky and Frenkel pairs, nearly all in halides, and a like calculation of neutral oxygen vacancies was 0.8 eV off."}}, "run_times": {"this_property": ["Our DFT code, r²SCAN single point (11 atoms, 80 k-points): 13 s on 4 vCPUs (Intel Xeon).", "Our DFT code, HSE06 single point with band energies (11 atoms, 45 k-points, bands at 3 k-points): 24 s on 16 vCPUs (AMD EPYC).", "Our DFT code, r²SCAN single point with band energies (11 atoms, 175 k-points, bands at 4 k-points): 20 s on 4 vCPUs (Intel Xeon).", "Our DFT code, r²SCAN DFPT Γ-point phonons, permittivity and Born charges with their ground state (11 atoms, 80 k-points, further k-points of its own for the field's response): 18 s on 16 vCPUs (AMD EPYC).", "pydefect, finite-size charge corrections, 10 runs: 2 to 3 s each on 4 vCPUs, summing to 23 s.", "Its runs, timed or not, include those on the perfect crystal, and any on an element, but not those behind its hull of competing phases."]}}